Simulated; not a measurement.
{"formula": "Sr6PdP2N", "space_group": "P2_1/c", "property": "a calculation that gave no result", "of": {"calculation": "magnetocrystalline anisotropy", "settings": {"functional": "r2SCAN", "self-consistent": false}}, "method": {"name": "magnetocrystalline anisotropy, for the crystal as relaxed in r²SCAN+rVV10", "program": "dft"}, "notes": ["The remaining notes are on the crystal's structure and ground state.", "r²SCAN+rVV10 can choose the wrong magnetic order, or give one to a crystal that really has none."], "caution": "The crystal's structure or ground state is in some doubt; see the notes after the results.", "structure": {"cell": {"a": 7.138, "b": 7.839, "c": 12.368, "beta": 123.81}, "sites": [["Sr", "4e", 0.1381, 0.1709, 0.4353], ["Sr", "4e", 0.2659, 0.7076, 0.4306], ["Sr", "4e", 0.4079, 0.0555, 0.2693], ["Pd", "2a", 0, 0, 0], ["P", "4e", 0.2097, 0.0925, 0.7477], ["N", "2d", 0.5, 0, 0.5]], "relaxed_in": "r²SCAN+rVV10", "starting_structure": "a calculated one from the Alexandria database"}, "ground_state": {"method": "r²SCAN+rVV10", "program": "dft", "energy_above_hull_meV_per_atom": 92, "magnetic_order": "ferromagnetic", "kind_of_order_is_decided_in_this_method": false}, "notes_on_the_results": {"notes": ["The anisotropy is not settled, since in r²SCAN the moments shrink to 0.04 μB or less, from 0.04 in the ground state.", "The remaining notes are on the crystal's structure and ground state.", "The magnetic order is undecided, since a rougher run with opposed spins, which are slight within the atomic spheres, ended near or below parallel spins and wasn't followed up.", "In r²SCAN+rVV10, a gap as narrow as this crystal's is often half the real one, or less."]}, "run_times": {"this_calculation": ["r²SCAN single point with force-theorem magnetic anisotropy, stopped by an error (20 atoms, 36 k-points, spin-polarised): 72 s on 16 vCPUs (AMD EPYC).", "r²SCAN single point (20 atoms, 36 k-points, spin-polarised): 35 s on 16 vCPUs (Intel Xeon).", "Together these used 29 vCPU-minutes."]}}